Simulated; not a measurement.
{"formula": "CoSc7Cl12", "space_group": "R-3", "property": "Seebeck coefficient against doping and temperature", "of": {"carriers": "electrons"}, "method": {"name": "Boltzmann equation at a constant relaxation time, on r²SCAN's bands with spin–orbit coupling", "program": "The DFT code and BoltzTraP2 26.3.1", "known_error": "In our tests on 18 doped crystals with gaps under 1 eV in r²SCAN, it missed 76 measured coefficients by 24 μV/K in the median, and nine in ten by under 100."}, "notes": ["BoltzTraP2 interpolated the bands from 93 k-points that symmetry leaves distinct, and misses further points near the edges by about 2 meV.", "The undoped values hang on the gap, and the coefficient above all on the assumption that electrons and holes have the same relaxation time.", "Each mass is that of one parabolic band with as many electrons and the same conductivity or Seebeck coefficient. Those are of the electrons alone, and count the undoped crystal's own among them.", "The values without an axis are for grains of all orientations side by side.", "While one sign of carrier conducts, the coefficient depends on how the relaxation time changes with energy, and not on its length. The second set of values has scattering in proportion to the density of states, which in doped crystals missed measurements by more, nearly always falling short, and sometimes had the wrong sign.", "Doping only moves the Fermi level in the static crystal's bands, which is crude at 10²¹ per cm³. Phonon drag and polarons are left out, and whether the crystal can be so doped or so heated isn't calculated."], "caution": "Some of these results are doubtful; see the notes after them.", "structure": {"cell": {"a": 13.233, "c": 9.245}, "sites": [["Co", "3a", 0, 0, 0], ["Sc", "3b", 0, 0, 0.5], ["Sc", "18f", 0.0433, 0.1657, 0.8555], ["Cl", "18f", 0.0215, 0.5857, 0.6557], ["Cl", "18f", 0.047, 0.17, 0.338]], "relaxed_in": "r²SCAN", "starting_structure": "a calculated one from the Materials Project"}, "values": {"net_doping_per_cm3": [1e+18, 1e+19, 1e+20, 1e+21], "seebeck_coefficient_microvolt_per_K": {"300 K": [337, 249, -257, -139], "600 K": [212, 211, 194, -43], "900 K": [162, 162, 160, 114]}, "seebeck_coefficient_with_scattering_by_density_of_states_microvolt_per_K": {"300 K": [384, 347, -177, -142], "600 K": [252, 252, 245, 36], "900 K": [208, 208, 208, 188]}, "seebeck_coefficient_by_axis_microvolt_per_K": {"a": {"300 K": [407, 353, -195, -120], "600 K": [266, 266, 265, 101], "900 K": [210, 210, 213, 220]}, "c": {"300 K": [199, 72, -306, -152], "600 K": [101, 98, 62, -145], "900 K": [64, 64, 56, -21]}}, "conductivity_over_relaxation_time_1e18_per_ohm_m_s": {"300 K": [0.1, 0.085, 0.14, 1.1], "600 K": [1.2, 1.2, 1.1, 0.97], "900 K": [2.7, 2.7, 2.6, 2.0]}, "conductivity_over_relaxation_time_by_axis_1e18_per_ohm_m_s": {"a": {"300 K": [0.1, 0.08, 0.092, 0.65], "600 K": [1.3, 1.2, 1.1, 0.6], "900 K": [2.7, 2.7, 2.6, 1.6]}, "c": {"300 K": [0.1, 0.094, 0.23, 1.8], "600 K": [1.2, 1.2, 1.2, 1.7], "900 K": [2.7, 2.7, 2.6, 2.6]}}, "undoped_seebeck_coefficient_microvolt_per_K": {"300 K": 346, "600 K": 212, "900 K": 162}, "undoped_seebeck_coefficient_with_scattering_by_density_of_states_microvolt_per_K": {"300 K": 388, "600 K": 252, "900 K": 208}, "undoped_seebeck_coefficient_by_axis_microvolt_per_K": {"a": {"300 K": 412, "600 K": 266, "900 K": 210}, "c": {"300 K": 214, "600 K": 102, "900 K": 65}}, "undoped_conductivity_over_relaxation_time_1e18_per_ohm_m_s": {"300 K": 0.11, "600 K": 1.2, "900 K": 2.7}, "undoped_conductivity_over_relaxation_time_by_axis_1e18_per_ohm_m_s": {"a": {"300 K": 0.11, "600 K": 1.3, "900 K": 2.7}, "c": {"300 K": 0.11, "600 K": 1.2, "900 K": 2.7}}, "undoped_carriers_of_each_sign_per_cm3": {"300 K": 1.3e+19, "600 K": 2.5e+20, "900 K": 7.4e+20}, "fermi_level_above_the_conduction_band_bottom_eV": {"300 K": [-0.12, -0.12, -0.07, 0.0], "600 K": [-0.13, -0.13, -0.12, -0.04], "900 K": [-0.13, -0.13, -0.12, -0.07]}, "conductivity_mass_in_electron_masses": {"300 K": [22, 22, 23, 27], "600 K": [37, 37, 37, 40], "900 K": [51, 51, 51, 53]}, "seebeck_mass_in_electron_masses": {"300 K": [6.9, 6.9, 6.8, 5.5], "600 K": [5.0, 5.0, 5.0, 4.7], "900 K": [3.7, 3.7, 3.7, 3.5]}, "highest_power_factor_over_relaxation_time_1e10_W_per_m_K2_s": {"300 K": 2.3, "600 K": 0.18}, "doping_at_that_power_factor_per_cm3": {"300 K": 5e+20, "600 K": 1e+21}, "seebeck_coefficient_at_that_power_factor_microvolt_per_K": {"300 K": -196, "600 K": -43}, "gap_of_these_bands_eV": 0.23}, "ground_state": {"method": "r²SCAN", "program": "dft", "energy_above_hull_meV_per_atom": 0, "magnetic_order": "none"}, "notes_on_the_results": {"notes": ["The undoped crystal's own electrons and holes change the coefficient by 10 μV/K or more up to 10²⁰ per cm³ at 300 K, up to 10²¹ at 600 K and up to 10²¹ at 900 K, and the second set's often at heavier doping and lower temperature too. Those values, of which some even have their sign reversed, hang on the gap, and on giving electrons and holes the same relaxation time. r²SCAN usually makes a gap too narrow. HSE06 gives these bands a gap of 0.65 eV.", "The electrons are so heavy that they may hop rather than move in bands, which the calculation assumes.", "The bands have a gap of 0.23 eV, against a gap of 0.23 eV without spin–orbit coupling.", "Within 0.3 eV of their bottom, the conduction bands have minima at the zone-boundary point k = (0.5, 0, 0.5) (one valley), at a point near k = (0.65, 0.08, 0.02) (one valley, 0.09 eV higher) and at Γ (one valley, 0.12 eV higher). Here k is in the reciprocal axes of the conventional cell. Valleys with a barrier of under 15 meV between them count as one.", "The highest power factor is sought among the dopings of 10¹⁷ to 10²¹ per cm³ that give the coefficient the carriers' own sign, and leave the Fermi level within 0.5 eV of the gap. At 600 K it is still rising at one of those limits. At 900 K there is no such doping. At 600 K its coefficient is under 100 μV/K in size, so the carriers' own conduction of heat would leave a poor thermoelectric.", "The remaining notes are on the crystal's structure and ground state.", "In r²SCAN, a gap as narrow as this crystal's is often half the real one, or less."]}, "run_times": {"this_property": ["r²SCAN+SOC single point with band energies, 2 runs (20 atoms, 54 k-points): 27 s (bands at 19 k-points) and 81 s (bands at 110 k-points) on 16 vCPUs (AMD EPYC).", "BoltzTraP2, band interpolation and Boltzmann transport (20 atoms, 8 bands, 93 irreducible k-points): 4 s on 4 vCPUs (AMD EPYC).", "BoltzTraP2, band interpolation and search for valleys (20 atoms, 8 bands, 93 irreducible k-points): 2 s on 4 vCPUs (AMD EPYC).", "Together these used 29 vCPU-minutes."]}}